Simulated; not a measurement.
{"step": "AlH2(N(CH3)2)* → AlH(N(CH3)2)* + H*", "face": "NiAl(110)", "about": "Part of a network of reactions for the thermal atomic layer deposition of NiAl on itself. The slab was cut from the crystal at rev-vdW-DF2's lattice (a = 2.881 Å), and is 6.2 Å thick, with its lowest 50% of atoms held and Al and Ni outermost. In rev-vdW-DF2 it had the lowest surface energy of 8 endings of 5 low-index faces that aren't polar, each in its smallest cell, at chemical potentials midway between those of the film's equilibria with its two neighbouring solids. In rev-vdW-DF2's tests of this slab with Cl, CO and an adatom, a finer k-mesh than the energies' moved an energy of adsorption by up to 0.02 eV (1.2%), a wider cell (where the site was the same) by 0.01 eV (1.1%), and more held layers by 0.04 eV (2.9%), where the percentages are of those energies' mean size.", "method": "Plane-wave PAW DFT in our DFT code. rev-vdW-DF2 made the structures and vibrations, from starts that learned potentials proposed, and r²SCAN+rVV10, optB88-vdW and RPBE are single points on those structures. optB88-vdW is close kin to rev-vdW-DF2, so their agreement shows little, and RPBE has no dispersion, so it binds large fragments too weakly. A star marks what is adsorbed. Each fragment is alone in its cell on a clean face, where a film that grows is crowded and rough. Energies are electronic, with no zero-point energy unless they say so. The slab is Al32Ni32, with its lowest 32 atoms held, in a cell of 0.94 nm² by 25 Å, with a dipole correction. Its k-mesh is 2×2 shifted for structures and 3×3 for energies, which are extrapolated from a Gaussian smearing of 0.2 eV. Each energy had a search for lower electronic states. rev-vdW-DF2's also tested for a magnet, and the other methods have spin only where it found one. Wavenumbers are with the slab held still, so by the reduced mass the stretch of a bond to one of its atoms is too low, by up to about half where that atom is much the lighter. Reactants and products are each at their lowest found, and apart, from runs that aren't among those timed here. Free molecules and solids were relaxed in rev-vdW-DF2 too, in cells and meshes of their own, and each method has one cutoff for them and the slab. Atoms count as bonded within 1.22 times the sum of their covalent radii plus 0.1 Å, and hollows of different stacking aren't told apart.", "search": "The learned potential PET-MAD began 18 scans and 40 guesses with the bonds half made, and refined the lowest, which it also tried at 24 other places. Another learned potential climbed from 32 copies of the lowest tops. DFT tried 2 of the lowest paths, and a lower one may exist. Moves between sites and conformers are taken to be faster than the step. One calculator jumped between all these structures, which is the likely cause of any warning on its trajectory's energy.", "known_errors": ["Against 15 barriers of small molecules on Ru, Rh, Ir and NiAl, derived from measurements (three are those of functionals that match molecular beams, one of them RPBE), the mean absolute error was 0.41 eV (46% of the mean size) in rev-vdW-DF2, 0.50 (55%) in r²SCAN+rVV10, 0.35 (39%) in optB88-vdW and 0.16 (18%) in RPBE. On average rev-vdW-DF2 put the 7 from the gas 0.56 eV (77%) too low, the 5 splittings on the surface 0.29 eV (31%) too low and the 3 recombinations 0.28 eV (22%) too high. In rev-vdW-DF2, 29 differences between them of over 0.2 eV (0.87 on average) were 58% off, and 86% had the right sign. So rev-vdW-DF2 missed our pass mark (0.2 eV and 25%, with differences under 50% off and 85% right in sign). RPBE met it. Trends between faces are barely tested. No measured case had a halogen, a precursor or a large ligand, or was on Mo or a silicide.", "In all 26 whole reactions that were checked against tabulated enthalpies (of metal halides, carbonyls and RuO₄), all four methods put the way from the gaseous precursor to the film too far uphill, by a mean 1.6 to 1.9 eV a molecule (47% to 57% of the mean size). Their spread doesn't show this error, and how it's shared among the steps is unknown.", "A random 162 steps were searched again on PET-MAD alone, about three times as hard and from another seed. In rev-vdW-DF2 its top was over 0.1 eV lower (about 14% of a typical barrier) in 24, and that much higher in 11. Only 10 of the lower ones were converged saddles that lead to the products, and those were at most 0.5 eV lower.", "As a test of the program alone, VASP made r²SCAN+rVV10 single points on the same structures for 1099 steps of smaller fragments without spin. Its barriers differed from our DFT code's by a mean 0.004 eV (0.6% of their mean size), and by at most 0.03."], "outcome": "The top is a saddle that was converged on DFT's forces, with a negative curvature along its mode. DFT relaxations from its two sides gave the structures before and after it. Those could stop at 0.05 eV/Å, so either may be a shelf and no true minimum.", "top_above_the_reactants_eV": {"rev-vdW-DF2": 0.14, "r²SCAN+rVV10": 0.14, "optB88-vdW": 0.17, "RPBE": 0.12, "range": "0.05 eV, 35% of their mean size (0.03 eV without RPBE)"}, "top_above_the_free_molecule_eV": {"rev-vdW-DF2": -2.25, "r²SCAN+rVV10": -2.64, "optB88-vdW": -2.18, "RPBE": -1.25, "range": "1.39 eV, 67% of their mean size (0.46 eV without RPBE)", "signs": "agree"}, "reaction_energy_eV": {"rev-vdW-DF2": -0.03, "r²SCAN+rVV10": -0.06, "optB88-vdW": 0.01, "RPBE": -0.06, "range": "0.07 eV, of values near zero (0.07 eV without RPBE)", "signs": "too near zero to tell"}, "rates": {"about": "By transition-state theory, at kT/h over the highest in free energy of the top and the two sides, with no tunnelling, diffusion or count of equivalent paths. Where two fragments meet, a constant is per site, and is to be multiplied by both coverages. The adsorbate's atoms vibrate harmonically on a rigid slab, with imaginary modes and those under 50 cm⁻¹ raised to that, which understates the entropy of what is loosely bound.", "°C": [200, 300, 400], "forward": {"rev-vdW-DF2_zero_point_change_to_the_top_eV": -0.07, "rev-vdW-DF2_prefactor_over_the_top_at_300_°C_per_s": "1.7e+13", "log10_rate_constant_per_s": {"rev-vdW-DF2": [12.4, 12.6, 12.8], "r²SCAN+rVV10": [12.4, 12.6, 12.8], "optB88-vdW": [12.1, 12.4, 12.6], "RPBE": [12.6, 12.8, 12.9], "range": [0.5, 0.4, 0.3], "range_without_RPBE": [0.3, 0.2, 0.2]}}, "backward": {"rev-vdW-DF2_zero_point_change_to_the_top_eV": -0.03, "rev-vdW-DF2_prefactor_over_the_top_at_300_°C_per_s": "8.8e+12", "log10_rate_constant_per_s": {"rev-vdW-DF2": [11.4, 11.7, 12.0], "r²SCAN+rVV10": [11.1, 11.5, 11.8], "optB88-vdW": [11.5, 11.8, 12.0], "RPBE": [11.3, 11.7, 11.9], "range": [0.4, 0.3, 0.2], "range_without_RPBE": [0.4, 0.3, 0.2]}}, "from_the_gas": {"about": "Of an ideal gas that is trapped at every collision, and then either leaves or takes this step, on 15 sites a nm².", "collisions_per_site_and_s_at_10_Pa": [9400.0, 8600.0, 7900.0], "log10_chance_per_collision": {"rev-vdW-DF2": [0.0, 0.0, 0.0], "r²SCAN+rVV10": [0.0, 0.0, 0.0], "optB88-vdW": [0.0, 0.0, 0.0], "RPBE": [0.0, 0.0, 0.0], "range": [0.0, 0.0, 0.0], "range_without_RPBE": [0.0, 0.0, 0.0]}}}, "in_rev-vdW-DF2": {"apart": {"AlH2(N(CH3)2)*": "Al to 2 Al and 2 Ni; N to 1 Al; H to 1 Ni", "AlH(N(CH3)2)*": "Al to 2 Al and 2 Ni; N to 1 Al", "H*": "H to 1 Al and 2 Ni"}, "along_the_path": {"before": {"eV_against_the_top_on_the_structures_mesh": -0.15, "parting_Al1–H11_Å": 1.86, "bonded": "Al to 2 Al and 2 Ni; N to 1 Al; H to 1 Ni"}, "top": {"eV_against_the_top_on_the_structures_mesh": 0.0, "parting_Al1–H11_Å": 2.53, "bonded": "Al to 2 Al and 2 Ni; N to 1 Al; H to 1 Ni"}, "after": {"eV_against_the_top_on_the_structures_mesh": -0.1, "parting_Al1–H11_Å": 3.14, "bonded": "Al to 2 Al and 2 Ni; N to 1 Al; H to 2 Ni"}}, "at_the_top": {"bonds_to_the_slab_Å": {"Al1–Ni(s)": [2.45, 2.46], "Al1–Al(s)": [2.75, 2.87], "N6–Al(s)": [2.04], "H11–Ni(s)": [1.56]}, "own_bonds_Å": {"Al1–N6": 1.95, "C2–N6": 1.48, "N6–C7": 1.48, "Al1–H12": 1.6}, "bader_charge_e": -0.04, "bader_charges_e": {"Al1": 1.91, "C2": 0.3, "N6": -1.5, "C7": 0.29}, "work_function_eV": {"clean": 4.89, "with_it": 4.3}, "d_band_centre_of_the_bonded_atoms_when_clean_eV": -1.53, "largest_move_of_a_slab_atom_Å": 0.3, "wavenumbers_cm-1": "447i 81 100 109 173 188 230 244 262 276 307 324 429 432 515 595 886 1016 1072 1088 1134 1199 1380 1408 1415 1432 1434 1446 1581 1826 2896 2900 2958 2962 2978 2980", "structure_Å": "Al1 0.00 0.00 1.90; C2 2.65 -0.35 3.00; H3 3.60 -0.92 2.98; H4 2.36 -0.18 4.06; H5 2.84 0.63 2.54; N6 1.58 -1.07 2.29; C7 1.30 -2.32 3.03; H8 1.06 -2.09 4.09; H9 0.44 -2.85 2.59; H10 2.17 -3.00 3.00; H11 1.09 2.14 1.12; H12 -0.67 0.54 3.25; Al(s) 1.81 -1.27 0.27; Al(s) -1.71 1.19 -0.08; Ni(s) -0.77 -1.12 -0.14; Ni(s) 0.84 1.19 -0.09"}}, "notes": ["No barrier was sought between the gas and its adsorbed state."], "run_times": ["a search for a fragment's poses with the learned potential PET-MAD (76 atoms): 255 s on 16 vCPUs (AMD EPYC).", "a search for a step's saddles with the learned potential PET-MAD (76 atoms): 546 s on 16 vCPUs (AMD EPYC).", "rev-vdW-DF2 search for a saddle and its ends in our DFT code, with the learned potential PET-MAD choosing the steps (76 atoms): 391 s on 16 vCPUs (AMD EPYC).", "rev-vdW-DF2 relaxation of a slab in our DFT code (64 atoms): 23 s on 16 vCPUs (AMD EPYC).", "rev-vdW-DF2 single point on a slab in our DFT code, with a search for lower electronic states, 3 runs (64 to 76 atoms): 12 to 281 s each on 16 vCPUs (AMD EPYC).", "r²SCAN+rVV10 single point on a slab in our DFT code, with a search for lower electronic states, 2 runs (64 to 76 atoms): 68 to 138 s each on 16 vCPUs (AMD EPYC).", "optB88-vdW single point on a slab in our DFT code, with a search for lower electronic states, 2 runs (64 to 76 atoms): 25 to 50 s each on 16 vCPUs (AMD EPYC).", "RPBE single point on a slab in our DFT code, with a search for lower electronic states, 2 runs (64 to 76 atoms): 17 to 50 s each on 16 vCPUs (AMD EPYC).", "searches for saddles and their ends with a learned potential, and not DFT (76 atoms): 31 s on one shared H100.", "rev-vdW-DF2 force constants of an adsorbate by finite differences in our DFT code, 2 runs (76 atoms): 424 to 506 s each on 16 vCPUs (AMD EPYC)."]}